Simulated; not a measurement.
{"formula": "PbCrO4", "space_group": "P2_1/c", "property": "an insulator's band gap by Slater's half-occupation idea, a semilocal stand-in for GW", "method": {"name": "the DFT-1/2 method, starting from the crystal as relaxed in r²SCAN", "program": "VASP 6.6.1; Quantum ESPRESSO 7.5 for the free atoms' tabulated potentials", "run_in": "PBEsol-1/2", "in_general": "Ferreira, Marques and Teles's method (2008) adds to PBEsol the change in an atom's potential on losing half an electron, cut off to give the widest gap. It is self-consistent, without spin–orbit coupling. Against Tran and Blaha's measured gaps (2017), ours average 0.3 eV too wide for 32 semiconductors (at worst 1.0), and too narrow for five wide-gap oxides (0.5), seven wide-gap halides (1.0), and copper(I) oxide and halides (0.9). Quantum ESPRESSO's atomic code gives that change in the potential, and VASP the levels. Our own scripts trim the change, add it to the PAW data, choose the shells and radii, and find the band edges.", "caveats": ["Its base functional and its rule for d shells were kept here partly because the alternatives overshot measured gaps further, and this crystal may have been among those compared."]}, "values": {"band_gap_in_PBEsol-1/2_in_eV": 2.67, "excess_of_the_least_direct_gap_over_the_band_gap_in_PBEsol-1/2_in_eV": 0.06}, "structure": {"cell": {"a": 6.805, "b": 7.437, "c": 8.741, "beta": 127.18}, "sites": [["Pb", "4e", 0.1803, 0.1406, 0.2825], ["Cr", "4e", 0.3206, 0.6649, 0.2013], ["O", "4e", 0.1437, 0.6556, 0.6267], ["O", "4e", 0.1936, 0.509, 0.2486], ["O", "4e", 0.3472, 0.5995, 0.0333], ["O", "4e", 0.3983, 0.2113, 0.1125]], "relaxed_in": "r²SCAN", "starting_structure": "a measured one from the Crystallography Open Database"}, "notes_on_the_results": {"notes": ["Band gap in PBEsol-1/2, by VASP, on the structure that r²SCAN gave: 2.67 eV, indirect, from a point near k = (0.46, 0, −0.29) to the zone-boundary point k = (0.5, 0, 0). At their nearest, the two edges' k-points lie 0.30 Å⁻¹ apart. The least direct gap is 2.73 eV, at a point near k = (0.48, 0.02, −0.19). Here k is in the reciprocal axes of the conventional cell.", "In plain PBEsol, the valence top's projection on the atoms' orbitals is 67% O p and 26% Pb s. Half an electron was taken from each of O 2p and Pb 6s.", "The radii were scanned on a coarser k-mesh, where plain PBEsol gives a gap of 1.83 eV. Each shell was scanned with the other kept shells corrected. With O 2p's potential cut off at 0.97, 1.14 and 1.33 Å, the gap is 2.55, 2.65 and 2.64 eV, against 1.96 without it, so 1.22 Å was taken, at the peak of a curve through those. With Pb 6s's potential cut off at 1.41, 1.64 and 1.92 Å, the gap is 2.60, 2.67 and 2.63 eV, against 2.08 without it, so 1.67 Å was taken, at the peak of a curve through those.", "With the correction, the projection is 67% O p and 29% Pb s at the valence top, and 77% Cr d and 15% O p at the conduction bottom.", "Band gap in r²SCAN itself, by our DFT code in the ground state: 2.06 eV, indirect, from a point near k = (0.45, 0, −0.29) to the zone-boundary point k = (0.5, 0, 0)."]}, "run_times": {"this_calculation": ["VASP, PBEsol-1/2 ground state and band-edge search, with the coarser runs that choose the correction (24 atoms, 36 k-points): 48 min on 16 vCPUs (AMD EPYC)."]}}